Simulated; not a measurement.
{"formula": "Sr2TiO3F2", "space_group": "P4/nmm", "property": "point defect", "of": {"defect": "Li on Sr's site", "site": ["Sr", "2c", 0.25, 0.25, 0.3966]}, "method": {"name": "HSE06 supercell at one k-point, with the atoms held where r²SCAN left them after a search in PBEsol, and corrected for its size", "program": "VASP 6.6.1, with our DFT code for the band gap and the permittivities, and pydefect 0.10.1 for the correction"}, "notes": ["Charges from +1 to −1 were calculated, in a supercell of 128 atoms whose images lie 10.7 Å apart. There, at one mean-value k-point, away from Γ, VASP relaxed nine defect structures with PBEsol, and then, with r²SCAN, the best at each charge that the defect held. A relaxation stops, often at its first step in the second functional, once it is predicted to gain under 4 meV more in the first or 8 meV in the second, and that gain is counted. One that runs out of steps may have up to 50 meV left. The size correction (after Kumagai and Oba) uses a static permittivity of 10 to 22 by axis. Of two sites it is on the one that is lowest at a charge of −1, by 0.48 eV in PBEsol. Its other charges were started only there, and on another site its levels may differ.", "The remaining notes are on the crystal's structure and ground state.", "The gap in r²SCAN is typically 20 to 30% too narrow, by our tests."], "caution": "Some of these results are doubtful; see the notes after them.", "structure": {"origin_choice": 2, "cell": {"a": 3.778, "c": 15.694}, "sites": [["Sr", "2c", 0.25, 0.25, 0.0967], ["Sr", "2c", 0.25, 0.25, 0.3966], ["Ti", "2c", 0.25, 0.25, 0.7372], ["O", "2c", 0.25, 0.25, 0.8484], ["O", "4f", 0.75, 0.25, 0.2948], ["F", "2a", 0.75, 0.25, 0], ["F", "2c", 0.25, 0.25, 0.5566]], "relaxed_in": "r²SCAN", "starting_structure": "a calculated one from the Materials Cloud three-dimensional crystals database, as copied in the data set Massive Atomic Diversity"}, "values": {"stable_charges": null, "transition_levels": null}, "ground_state": {"method": "r²SCAN", "program": "our DFT code", "energy_above_hull_meV_per_atom": 75, "magnetic_order": "none"}, "notes_on_the_results": {"notes": ["VASP then ran HSE06 on three of the defect's structures and on the perfect cell, with the atoms held. Those are the states that were stable in r²SCAN or might become so, and the hybrid hasn't tested any other charge. The valence-band top is the perfect cell's highest level, moved by r²SCAN's step from its k-point to the true top, and the gap of 4.0 eV is HSE06's by our DFT code.", "Its levels in HSE06 aren't settled, since not every run finished soundly.", "Counting from the valence-band top, the study from r²SCAN's energies, in the same gap, has (0/−1) not settled.", "These further numbers aren't settled. HSE06 has only a state at a charge of −1, and so no level."], "on_the_method": {"known_error": "Only two deep acceptors' levels were checked, which were 0.06 and 0.13 eV deeper than measured."}}, "run_times": {"this_property": ["Our DFT code, r²SCAN single point (16 atoms, 36 k-points): 7 s on 4 vCPUs (AMD EPYC).", "Our DFT code, HSE06 single point with band energies (16 atoms, 36 k-points, bands at 2 k-points): 45 s on 16 vCPUs (AMD EPYC).", "Our DFT code, r²SCAN single point with band energies (16 atoms, 98 k-points, bands at 4 k-points): 12 s on 4 vCPUs (AMD EPYC).", "Our DFT code, r²SCAN DFPT Γ-point phonons, permittivity and Born charges with their ground state (16 atoms, 36 k-points, further k-points of its own for the field's response): 26 s on 16 vCPUs (AMD EPYC).", "pydefect, finite-size charge corrections, 17 runs: 2 to 5 s each on 4 vCPUs, summing to 52 s.", "Its runs, timed or not, include those on the perfect crystal, and the semilocal search for the defect's structures."]}}